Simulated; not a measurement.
{"formula": "Ge", "space_group": "Fd-3m", "property": "Seebeck coefficient against doping and temperature", "of": {"carriers": "holes"}, "method": {"name": "Boltzmann equation at a constant relaxation time, on HSE06's bands with spin–orbit coupling, as our own script fitted them to its levels and r²SCAN's", "program": "The DFT code and BoltzTraP2 26.3.1", "known_error": "In our tests on 16 doped crystals with gaps under 1 eV in r²SCAN, it missed 66 measured coefficients by 20 μV/K in the median, and nine in ten by under 70."}, "notes": ["BoltzTraP2 interpolated the bands from 234 k-points that symmetry leaves distinct, and misses further points near the edges by about 3 meV.", "Each mass is that of one parabolic band with as many holes and the same conductivity or Seebeck coefficient. Those are of the holes alone, and count the undoped crystal's own among them.", "While one sign of carrier conducts, the coefficient depends on how the relaxation time changes with energy, and not on its length. The second set of values has scattering in proportion to the density of states, which in doped crystals missed measurements by more, nearly always falling short, and sometimes had the wrong sign.", "Doping only moves the Fermi level in the static crystal's bands, which is crude at 10²¹ per cm³. Phonon drag and polarons are left out, and whether the crystal can be so doped or so heated isn't calculated."], "caution": "Some of these results are doubtful; see the notes after them.", "values": {"net_doping_per_cm3": [1e+18, 1e+19, 1e+20, 1e+21], "seebeck_coefficient_microvolt_per_K": {"300 K": [390, 211, 82, null], "600 K": [507, 317, 147, null], "900 K": [157, 372, 200, 77]}, "seebeck_coefficient_with_scattering_by_density_of_states_microvolt_per_K": {"300 K": [315, 142, 48, null], "600 K": [428, 241, 87, null], "900 K": [158, 292, 126, 40]}, "conductivity_over_relaxation_time_1e18_per_ohm_m_s": {"300 K": [0.096, 0.93, 10, null], "600 K": [0.096, 0.96, 9.8, null], "900 K": [0.18, 0.97, 9.6, 87]}, "undoped_seebeck_coefficient_microvolt_per_K": {"600 K": -312, "900 K": -218}, "undoped_seebeck_coefficient_with_scattering_by_density_of_states_microvolt_per_K": {"600 K": -217, "900 K": -159}, "undoped_conductivity_over_relaxation_time_1e18_per_ohm_m_s": {"600 K": 0.01, "900 K": 0.18}, "undoped_carriers_of_each_sign_per_cm3": {"600 K": 3.2e+16, "900 K": 6.2e+17}, "fermi_level_below_the_valence_band_top_eV": {"300 K": [-0.05, 0.02, 0.16, null], "600 K": [-0.16, -0.03, 0.14, null], "900 K": [-0.28, -0.11, 0.1, 0.49]}, "conductivity_mass_in_electron_masses": {"300 K": [0.29, 0.3, 0.28, null], "600 K": [0.29, 0.29, 0.29, null], "900 K": [0.29, 0.29, 0.29, 0.32]}, "seebeck_mass_in_electron_masses": {"300 K": [0.45, 0.49, 0.61, null], "600 K": [0.57, 0.59, 0.64, null], "900 K": [0.64, 0.65, 0.69, 0.89]}, "highest_power_factor_over_relaxation_time_1e10_W_per_m_K2_s": {"300 K": 7.4, "600 K": 26, "900 K": 53}, "doping_at_that_power_factor_per_cm3": {"300 K": 6e+20, "600 K": 6e+20, "900 K": 7e+20}, "seebeck_coefficient_at_that_power_factor_microvolt_per_K": {"300 K": 37, "600 K": 69, "900 K": 95}, "with_a_coefficient_of_at_least_100_microvolt_per_K": {"highest_power_factor_over_relaxation_time_1e10_W_per_m_K2_s": {"300 K": 6.9, "600 K": 24, "900 K": 53}, "doping_at_that_power_factor_per_cm3": {"300 K": 7e+19, "600 K": 2e+20, "900 K": 6e+20}, "seebeck_coefficient_at_that_power_factor_microvolt_per_K": {"300 K": 100, "600 K": 101, "900 K": 100}}, "gap_of_these_bands_eV": 0.69}, "structure": {"origin_choice": 2, "cell": {"a": 5.673}, "sites": [["Ge", "8a", 0.125, 0.125, 0.125]], "relaxed_in": "r²SCAN", "starting_structure": "a measured one from the Crystallography Open Database"}, "ground_state": {"method": "r²SCAN", "program": "dft", "energy_above_hull_meV_per_atom": 0, "magnetic_order": "none"}, "notes_on_the_results": {"notes": ["The bands are r²SCAN's, corrected by a fit to HSE06's own levels at 58 k-points. Near the edges the fit misses a point that is left out of it by about 7 meV, on average.", "The bands have a gap of 0.69 eV, against a gap of 0.28 eV in r²SCAN with spin–orbit coupling.", "Within 0.3 eV of their top, the valence bands have maxima at Γ (one valley, shared by 2 bands) and at Γ (one valley, 0.30 eV lower).", "The undoped crystal's own electrons and holes change the coefficient by 10 μV/K or more up to 10¹⁸ per cm³ at 900 K, and the second set's often at heavier doping and lower temperature too. Those values hang on the gap, and on giving electrons and holes the same relaxation time.", "The undoped values hang on the gap, and the coefficient above all on the assumption that electrons and holes have the same relaxation time. At 600 K they hold only for a perfect crystal, since a real one's defects can outnumber so few carriers. At 300 K the gap is too wide for the sums to give them.", "A null Seebeck coefficient at one doping is where the Fermi level would lie over 0.5 eV beyond the gap, which wasn't calculated.", "The highest power factor is sought among the dopings of 10¹⁷ to 10²¹ per cm³ that give the coefficient the carriers' own sign, and leave the Fermi level within 0.5 eV of the gap. At 300, 600 and 900 K its coefficient is under 100 μV/K in size, so the carriers' own conduction of heat would leave a poor thermoelectric.", "The remaining notes are on the crystal's structure and ground state.", "In r²SCAN, a gap as narrow as this crystal's is often half the real one, or less."]}, "run_times": {"this_property": ["r²SCAN+SOC single point with band energies, 8 runs (2 atoms, 7×7×7 k-mesh): from 3 s (bands at 4 k-points) to 11 s (bands at 98 k-points) on 4 vCPUs, summing to 50 s.", "Gaussian-process model of a hybrid's correction to the bands, 3 runs: 1 s each on 4 vCPUs (AMD EPYC), summing to 3 s.", "HSE06+SOC single point with band energies, 2 runs (2 atoms, 5×5×5 k-mesh, light settings): 96 s (bands at 20 k-points) and 2.9 min (bands at 28 k-points) on 16 vCPUs (AMD EPYC).", "BoltzTraP2, band interpolation and Boltzmann transport (2 atoms, 5 bands, 234 irreducible k-points): 20 s on 4 vCPUs (AMD EPYC).", "BoltzTraP2, band interpolation and search for valleys (2 atoms, 5 bands, 234 irreducible k-points): 24 s on 4 vCPUs (AMD EPYC).", "Together these used 78 vCPU-minutes."]}}